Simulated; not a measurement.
{"title": "A matched pair for the selective deposition of ZrO₂: Zr(NMe₂)₄, with no inhibitor, on oxidised TiN and on SiO₂", "precursor": "Zr(NMe₂)₄ [tetrakis(dimethylamido)zirconium]", "series": ["Selective deposition: Zr(NMe₂)₄ [tetrakis(dimethylamido)zirconium], with no inhibitor, on two surfaces. The first is each member in turn, and the second is amorphous SiO₂ with 4.1 OH per nm²", "Selective deposition: each precursor, with no inhibitor, on two surfaces. The first is TiN(111), with a full layer of O in the places of the next N, and H on one O in three, and the second is amorphous SiO₂ with 4.1 OH per nm²"], "method": "Plane-wave PAW DFT, on periodic slabs. Learned potentials quenched any glass and proposed the poses and paths, and r²SCAN+rVV10 refined the lowest, so it gives the structures, bond lengths and charges. The other functionals' energies are single points on those structures, with hybrids only where the slab has a gap. A lower pose or path may exist, and only a few sorts of first reaction were searched.", "known_errors": "Such calculations failed our test of whether they predict a measured selectivity. A kinetic rule, which we fixed beforehand, turned their energies into a call of growth on one surface, on the other, or with no selectivity. It was right for 22 of 50 published cases (44%), where always saying “no selectivity” is right for 25. Of the 25 selective cases it got 6 and had 3 backwards, and it called 9 of the other 25 selective. Where all the functionals agreed it was right for 19 of 38. On 24 further cases it got 11, as does that same guess. This tests the slabs, the energies and that rule together, and says nothing of any one energy's accuracy. The simpler comparisons of rates that are given here weren't tested themselves, and neither they nor the methods' agreement should be read as a forecast of whether or where a film grows. Each surface is one small, ideal patch, which is taken to stay as it is. A rate is that of the most reactive site that was found, however scarce, so a face with few such sites can seem as reactive as one with many. Steps, grain boundaries, dirt, later reactions, the precursor's decomposition in the gas and the growth of nuclei are left out, so a ratio of first steps' rates isn't a film's selectivity. This method's transition states missed our check against measurements: r²SCAN+rVV10 put 18 of 19, mostly of small molecules on silicon and metals, lower against the gas than experiments do, and was off by 0.38 eV on average (76% of their mean size, or 3.7 decades in a rate at 250 °C), and rev-vdW-DF2 by 0.30 eV (59%). A second check judged r²SCAN+rVV10's mean errors by pass marks that we fixed beforehand. Its measurements are mostly of small molecules, and its desorptions mostly of weakly bound ones, near 200 K. The 55 free-energy barriers to desorption from metals were 22% off, mostly too high, which passes, but is no better than guessing one value for all (rev-vdW-DF2 was 30% off, mostly too low, and misses). Without Au and Ag r²SCAN+rVV10's error is 32%, which would miss. The 31 on bare oxides and graphite were 18% off, which passes (rev-vdW-DF2 was 29% off, and misses). The 20 prefactors of desorption were 1.5 decades off, mostly too high, which only just passes, but is no better than guessing one value for all. The 16 free-energy barriers to a first reaction on metals were 26% off, mostly too low, which misses (rev-vdW-DF2 was 26% off, mostly too low, and misses). The 14 free-energy barriers to a layer's decomposition on metals were 51% off, mostly too high, which misses, and is no better than guessing one value for all (rev-vdW-DF2 was 50% off, and misses). The worst was four times too high, in a perfect layer that left its fragments no free site, and 3 more layers gave no value. The 10 chances that a precursor reacts at a collision were 4.2 decades off, too high in 8, which misses, and is no better than guessing one value for all (rev-vdW-DF2 was 4.0 decades off, too high in 8, and misses). About half of those references are our estimates from the dose that saturates a face, whereas the calculation is for its best site. The 12 chances that H₂ or CH₄ reacts at a collision with a metal were 1.6 decades off, too high in 12, which passes (rev-vdW-DF2 was 1.0 decades off, too high in 10, and passes). The 43 full layers' densities were 27% off, which misses. On metals the outcome was right for 42 of 43 molecules that react on heating, and 18 of 27 that leave whole, which misses. Another 5 of its slowest cases hadn't ended. No rate was checked for a precursor of Mo, Ru or Hf, on a native oxide, or for any precursor on a layer. Our oxidised TiN ends in a closed, ordered layer, in which each O is bonded to three Ti, with no terminal OH or open Ti. In r²SCAN+rVV10 at 250 °C, eight inhibitors reacted 3 to 26 decades more slowly on it than on our amorphous TiO₂, so a real, disordered oxide on TiN may be far more reactive. The SiO₂ slab isn't in its lowest form. The values here count from the slab as it was prepared, unless they say otherwise.", "definitions": "Energies are electronic ones, in eV, with no zero-point term. A binding energy, a top and a reaction energy count from the surface and the molecule apart, and are negative where they lie lower. A reaction's top is its highest saddle, or what stands in for one, and its products may lie higher still. Its barrier is that top above the whole molecule's bound state, as it's given. No barrier was searched between that state and the gas or a path's start, so the desorption barrier is taken as the binding's size. A reaction's values are those of the site where its path was followed, and its product may lie lower at another. A table of the fastest reaction's rates takes each method's own fastest at each temperature. A star marks what is bound to the surface, and ·H a molecule or ligand that has taken up a hydrogen.", "rates": {"about": "Rates are by transition-state theory, from each named method's energies on r²SCAN+rVV10's structures, with a value for each temperature. The spread is the range of the methods' logarithms. rev-vdW-DF2 and optB88-vdW are close kin, so their agreement shows little. Gases are ideal, with their translation, rigid rotation, symmetry number and spin. Calculated vibrations are r²SCAN+rVV10's harmonic ones, of the whole molecule and of the surface's light atoms that it engages. A small imaginary one counts as real, and any under 50 cm⁻¹ is raised to that. Every site is taken to cover 0.2 nm², to match the calculated one, to ignore its neighbours and to trap each molecule that strikes it while it's empty. Desorption follows from that by detailed balance. “At once” marks a constant over kT/h, about 10¹³ s⁻¹, where this theory fails and no spread is given. A reaction's rate is how fast an unreacted site is converted for good, if that were its only reaction. A product can fall back until its by-product leaves, or until a further step uses it up, which is assumed to take a second. Only the time that a site spends unreacted is counted, so a rate can exceed that step's. A reaction with no barrier, whose product lies below the bound molecule, is taken straight from the gas, with no wait as that molecule, so its rate is an upper limit. The rate includes the wait for a molecule, so it can't exceed the collisions, and methods that all reach that limit may still differ on the barrier. Tunnelling, other conformers and a weakly bound molecule's free gliding are left out, so the spread isn't the whole error. These are single steps on an ideal face, and not rates of growth.", "celsius": [150, 250, 350], "pressures_Pa": {"precursor": 10}}, "surfaces": {"oxidised TiN": {"is": "TiN(111), with a full layer of O in the places of the next N, and H on one O in three", "note": "The full, ordered layer is an idealised ending.", "work_function_eV": {"r²SCAN+rVV10": 3.53}}, "SiO₂": {"is": "amorphous SiO₂ with 4.1 OH per nm²", "note": "This is one patch of 1.5 nm² of one glass, whose sites differ from each other and from other patches'. It has strained small rings, and hollows about 5 Å deep.", "slab's_band_edges_from_the_vacuum_eV": {"r²SCAN+rVV10": {"highest_filled": -8.15, "lowest_empty": -1.93}, "HSE06-D3(BJ)": {"highest_filled": -9.09, "lowest_empty": -1.75}}}}, "precursor_on_the_clean_surfaces": {"oxidised TiN": {"cell": "0.93 nm², 112 atoms before the gas, 3×3 k-points and 540 eV", "doubts": ["Some of these results are doubtful; see the notes after them."], "whole_molecule": "No adsorbed state in which it stays whole is given.", "fastest_reaction_by_r²SCAN+rVV10_at_250_C": {"equation": "O–H* + Zr(NMe₂)₄ → O–Zr(NMe₂)₃* + HNMe₂, with further changes of bonds", "doubts": ["Some of these results are doubtful; see the notes after them."], "sort": "exchange of its NMe₂ with the face's O–H", "reaction_energy_with_the_by_product_in_the_gas_eV": {"r²SCAN+rVV10": -3.29, "rev-vdW-DF2": -3.0, "optB88-vdW": -3.32, "spread": "0.32 eV (10%)"}, "desorption_barrier_of_the_by_product_eV": "The products lie under 0.1 eV higher apart than where the path ended, which may be a strained state.", "vibrations": "calculated", "notes_on_the_results": {"doubts": ["No barrier was found on the path to its product, so its rate is an upper limit.", "Bonds other than its own changed too, and the energies include that."]}}, "log10_rate_of_the_fastest_reaction_per_site_per_second": {"r²SCAN+rVV10": [4.2, 4.1, 4.1], "rev-vdW-DF2": [4.2, 4.1, 4.1], "optB88-vdW": [4.2, 4.1, 4.1], "spread": [0.0, 0.0, 0.0]}, "notes_on_the_results": {"doubts": ["No bound state of the whole molecule was found, as the poses that DFT relaxed reacted.", "The search for poses also met a reacted state (Zr(NMe₂)₄ → ZrC₈H₂₄N₄(H₂)*, with what it took from the face in brackets) at about -3.9 eV in r²SCAN+rVV10, below the bound molecule and every product on the surface that is given. No path to it is given, so the molecule may be held more firmly than these values and rates suggest."]}}}, "comparison": {"about": "These are calculated steps on ideal slabs, and no forecast of whether or where a film grows, even where the methods agree. A rule that we built on such steps called 22 of 50 published cases of selective deposition rightly (44%), where always saying “no selectivity” gets 25. What follows comes from the same states as the rates above. The precursor's uptake is how often an empty site gains it for at least a second. Where the bound molecule stays that long, every collision is assumed to count, less any that a calculated saddle before that state turns back. Otherwise it's the collisions times the chance of its likeliest reaction that leaves its central atom there. It has a range where a product can fall back or carry that atom off, or where the whole molecule, if it ignored its neighbours, would fill most sites but leaves within a second, as the further step that uses that state up takes a second or no time. Where r²SCAN+rVV10 has a by-product leave within that second, its calculated exit is the further step, and gives no range.", "log10_of_the_precursor's_uptake_on_oxidised TiN_over_that_on_SiO₂": {"r²SCAN+rVV10": [0.0, 0.0, 0.0], "rev-vdW-DF2": [0.0, 0.0, 0.0], "optB88-vdW": [0.0, 0.0, 0.0], "spread": [0.0, 0.0, 0.0]}, "at_250_C": "By r²SCAN+rVV10, on oxidised TiN the precursor is taken up by reacting (O–H* + Zr(NMe₂)₄ → O–Zr(NMe₂)₃* + HNMe₂, with further changes of bonds), at about 10^4 s⁻¹. On oxidised TiN DFT didn't search for a barrier on the way to that path's start, so the rate may be too high. On SiO₂ the precursor is taken up by reacting (O–H* + Zr(NMe₂)₄ → O–Zr(NMe₂)₃* + HNMe₂, with further changes of bonds), at about 10^4 s⁻¹. On SiO₂ DFT didn't search for a barrier on the way to that path's start, so the rate may be too high. Its calculated uptake is within tenfold on the two by all 3 methods. It's over 1 s⁻¹ on both by all 3 methods."}, "run_times": {"about": "Measured hours of all the calculations that this pair draws on, most of which other records share. A card is a GPU.", "programs": ["dft", "dft", "PET-MAD-S 1.6.0", "simple-dftd3 1.7"], "r²SCAN+rVV10": {"core_hours": 371.93}, "rev-vdW-DF2": {"core_hours": 11.34}, "optB88-vdW": {"core_hours": 8.79}, "HSE06-D3(BJ)": {"core_hours": 6.29}, "ωB97M-V": {"core_hours": 11.18, "card_hours": 0.01}, "searches, and other runs": {"core_hours": 116.89, "card_hours": 0.07}}}